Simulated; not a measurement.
{"formula": "Sc2Fe3Si", "space_group": "R-3m", "property": "electric field gradients and quadrupole couplings", "method": {"name": "r²SCAN", "program": "dft", "known_error": "In our tests on 74 crystals, none a known magnet or with a U, 83 quadrupole couplings lay typically 10% from the measured ones, but small ones can be far off, and in four salts with nearly degenerate d orbitals Fe's Mössbauer splittings were mostly 1.6 to 3 times too large."}, "notes": ["The gradients are for atoms at rest. Vzz is the tensor's principal value of largest size. A coupling is the size of eQVzz/h, for the isotope's tabulated quadrupole moment Q (Stone, IAEA, INDC(NDS)-0833, 2021).", "The gradients are those of the magnetic state, whose order, uneven filling of the orbitals or slight distortion can give a site a gradient or an asymmetry that the structure's symmetry forbids. Where it makes a site's atoms differ, the largest is given. An NQR line leaves out the hyperfine field of that order, which would split it.", "The remaining notes are on the crystal's structure and ground state.", "r²SCAN puts the magnetic metals Cr, Fe and Co too low in energy beside many of their compounds, so one that has been made can seem unstable, most of all where that element is among its competing phases.", "r²SCAN can give a metal moments that are too large, or that the real one lacks, and can choose the wrong order."], "caution": "Some of these results are doubtful; see the notes after them.", "values": {"sites": {"Sc": {"Vzz_1e21_V_per_m2": -1.2, "asymmetry": 0.0, "Vzz_axis": "along c (towards a neighbouring Sc)", "isotope": "45Sc", "quadrupole_coupling_size_MHz": 6.37, "highest_NQR_line_MHz": 1.36}, "Fe": {"Vzz_1e21_V_per_m2": -5.73, "asymmetry": 0.22}, "Si": {"Vzz_1e21_V_per_m2": -1.69, "asymmetry": 0.0}}}, "structure": {"cell": {"a": 4.986, "c": 12.122}, "sites": [["Sc", "6c", 0, 0, 0.3768], ["Fe", "9d", 0.5, 0, 0.5], ["Si", "3a", 0, 0, 0]], "relaxed_in": "r²SCAN", "starting_structure": "a calculated one from the Alexandria database"}, "ground_state": {"method": "r²SCAN", "program": "dft", "energy_above_hull_meV_per_atom": 21, "magnetic_order": "antiferromagnetic"}, "notes_on_the_results": {"notes": ["At Fe and Si, a coarser mesh of k-points may change the gradient by up to a quarter, or by 0.04 × 10²¹ V/m² where it is small.", "The remaining notes are on the crystal's structure and ground state.", "The crystal lies 21 meV per atom above another structure of this formula, one from the Materials Project in space group P6_3/mmc."]}, "run_times": {"this_property": ["r²SCAN single point with electric field gradients, 2 runs (12 atoms, spin-polarised): 12 s (500 k-points) and 38 s (1,323 k-points) on 16 vCPUs (Intel Xeon)."]}}